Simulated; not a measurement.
{"material": "amorphous Sc₁O₁.₀₉N₀.₂₇ on 3C-SiC", "family": "amorphous insulators on silicon, germanium and other cubic channels", "design": {"channel": "3C-SiC", "host": "Sc", "guest": null, "share": 0.2, "nitrogen": 0.2}, "what": "one periodic stack of amorphous Sc₁O₁.₀₉N₀.₂₇ and 3C-SiC(001), with two interfaces", "formula": "Sc38C60N14O56Si70", "method": "A stack is periodic, with two abrupt interfaces on 3C-SiC(001), and has no native oxide, interlayer, hydrogen or fixed charge. Both of the channel's faces end in Si. The insulator has just enough extra anions to take the electrons of the faces' cut bonds. The insulator was melted and quenched between the faces by the learned potential PET-MAD, with every mass set to 25 u, under restraints that keep the channel whole, its back bonds free of anions, the anions apart and the film unpolarised. Then r²SCAN relaxed it for up to about eight steps at one k-point, with the channel's inner planes held, and lined up the two sides by the potentials at their atoms. The insulator's edges are medians over 6 cells of the glass alone, which PET-MAD quenched and r²SCAN relaxed. They are from PBE0 with 1/ε∞ of exact exchange, in one snapshot of PET-MAD's zero-point and 300 K vibrations. The channel's edges are HSE06's at r²SCAN's lattice, with the valence edge raised as spin–orbit coupling raises r²SCAN's. The code is our DFT code, but for the channel's lattice and spin–orbit shift and the glass's ε∞, which are VASP's.", "check_against_measurements": {"summary": "This method failed its check, against internal photoemission from one group on 12 channels and photoemission from seven groups on silicon. Between channels, a change in the insulator's conduction edge over the channel's valence edge was 0.68 eV off (root mean square), where 0.5 was allowed and predicting no change gives 0.70. A change of insulator was 0.69 eV off for electrons, against 0.64, and 0.87 for holes, against 0.92. Without silica, both were about twice as far off as predicting no change. Against internal photoemission, the conduction edges of insulators other than silica lay 0.5 eV too low on silicon, on average, and 0.5 eV too high on germanium. Barriers for holes were 0.7 eV too high on average, and Al₂O₃'s and HfO₂'s on silicon 0.9 to 2.3 eV too high. Nine of the alloy channels weren't compared, SiGe among them. The channel's gap, which the barrier for electrons subtracts, is unchecked, as are the density, the permittivity and the bonds.", "properties": {}}, "caveats": ["The potential feels no long-range field, and it sets where the ions near the interface end up, and so the interface's dipole. Melting eight pairs again in r²SCAN moved their mean barriers by up to 0.7 eV, and the standard errors leave that out.", "A stack has a gap if r²SCAN gives it over 0.3 eV at its one k-point. The others are averaged in, and the mean is unsound if they are the majority.", "By our own rule, a cell is partly crystallised if its cations' strongest Bragg peak is over half a perfect crystal's. Glassy ones have 0.15 to 0.4 of it, and some lie between.", "The hybrid's gaps of these glasses can miss those of real films by about 2 eV either way. Silica's is 9.9 eV against a measured 8.9 (Afanas'ev and Stesmans, 2000)."], "this_stack": {"electron_barrier_ev": 0.769, "hole_barrier_ev": 1.266, "r2scan_gap_at_one_k_point_ev": 1.579}, "mean_of_all_stacks": {"electron_barrier_ev": 1.811, "hole_barrier_ev": 0.227, "percent_with_a_gap": 100.0}, "partly_crystallised": false, "strongest_bragg_peak_of_the_cations": 0.417, "mean_atom_of_the_channel_faces": {"bonds_to_insulator_anions": 2.0, "bonds_to_insulator_cations": 0.0, "bonds_along_the_face": 0.0, "share_with_under_four_bonds": 0.0}, "largest_force_left_ev_angstrom": 0.07, "quench_ps": 13.8, "structure_from_learned_potential": {"lattice_angstrom": [[8.708, 4.354, 0.0], [-4.354, 8.708, 0.0], [0.0, 0.0, 30.824]], "sites_fractional": [["Si", 0.0201, 0.0077, 0.4191], ["Si", 0.3058, 0.1036, 0.4238], ["Si", 0.1749, 0.3963, 0.4212], ["Si", 0.4614, 0.4787, 0.4299], ["Si", 0.3789, 0.796, 0.425], ["Si", 0.7297, 0.9219, 0.4287], ["Si", 0.5953, 0.1989, 0.4263], ["Si", 0.8867, 0.2987, 0.4216], ["Si", 0.8146, 0.6068, 0.4275], ["Si", 0.0993, 0.7002, 0.4155], ["C", 0.2447, 0.2486, 0.388], ["C", 0.3515, 0.9484, 0.389], ["C", 0.4479, 0.6461, 0.3934], ["C", 0.5412, 0.3489, 0.3906], ["C", 0.654, 0.0509, 0.3901], ["C", 0.7528, 0.7576, 0.3935], ["C", 0.8439, 0.4555, 0.3887], ["C", 0.9506, 0.1524, 0.3868], ["C", 0.0531, 0.8541, 0.3849], ["C", 0.1425, 0.5475, 0.3845], ["Si", 0.0997, 0.2004, 0.352], ["Si", 0.2046, 0.9017, 0.3514], ["Si", 0.3, 0.5976, 0.353], ["Si", 0.3969, 0.2992, 0.3535], ["Si", 0.5038, 0.9984, 0.3542], ["Si", 0.5996, 0.7007, 0.3565], ["Si", 0.6926, 0.4019, 0.3546], ["Si", 0.7994, 0.1006, 0.3528], ["Si", 0.8982, 0.802, 0.3527], ["Si", 0.9927, 0.4988, 0.3515], ["C", 0.15, 0.05, 0.3178], ["C", 0.45, 0.15, 0.3178], ["C", 0.35, 0.45, 0.3178], ["C", 0.65, 0.55, 0.3178], ["C", 0.55, 0.85, 0.3178], ["C", 0.85, 0.95, 0.3178], ["C", 0.75, 0.25, 0.3178], ["C", 0.05, 0.35, 0.3178], ["C", 0.95, 0.65, 0.3178], ["C", 0.25, 0.75, 0.3178], ["Si", 0.0, 0.0, 0.2825], ["Si", 0.3, 0.1, 0.2825], ["Si", 0.2, 0.4, 0.2825], ["Si", 0.5, 0.5, 0.2825], ["Si", 0.4, 0.8, 0.2825], ["Si", 0.7, 0.9, 0.2825], ["Si", 0.6, 0.2, 0.2825], ["Si", 0.9, 0.3, 0.2825], ["Si", 0.8, 0.6, 0.2825], ["Si", 0.1, 0.7, 0.2825], ["C", 0.25, 0.25, 0.2472], ["C", 0.35, 0.95, 0.2472], ["C", 0.45, 0.65, 0.2472], ["C", 0.55, 0.35, 0.2472], ["C", 0.65, 0.05, 0.2472], ["C", 0.75, 0.75, 0.2472], ["C", 0.85, 0.45, 0.2472], ["C", 0.95, 0.15, 0.2472], ["C", 0.05, 0.85, 0.2472], ["C", 0.15, 0.55, 0.2472], ["Si", 0.1, 0.2, 0.2119], ["Si", 0.2, 0.9, 0.2119], ["Si", 0.3, 0.6, 0.2119], ["Si", 0.4, 0.3, 0.2119], ["Si", 0.5, 1.0, 0.2119], ["Si", 0.6, 0.7, 0.2119], ["Si", 0.7, 0.4, 0.2119], ["Si", 0.8, 0.1, 0.2119], ["Si", 0.9, 0.8, 0.2119], ["Si", 1.0, 0.5, 0.2119], ["C", 0.15, 0.05, 0.1766], ["C", 0.45, 0.15, 0.1766], ["C", 0.35, 0.45, 0.1766], ["C", 0.65, 0.55, 0.1766], ["C", 0.55, 0.85, 0.1766], ["C", 0.85, 0.95, 0.1766], ["C", 0.75, 0.25, 0.1766], ["C", 0.05, 0.35, 0.1766], ["C", 0.95, 0.65, 0.1766], ["C", 0.25, 0.75, 0.1766], ["Si", 0.0, 0.0, 0.1413], ["Si", 0.3, 0.1, 0.1413], ["Si", 0.2, 0.4, 0.1413], ["Si", 0.5, 0.5, 0.1413], ["Si", 0.4, 0.8, 0.1413], ["Si", 0.7, 0.9, 0.1413], ["Si", 0.6, 0.2, 0.1413], ["Si", 0.9, 0.3, 0.1413], ["Si", 0.8, 0.6, 0.1413], ["Si", 0.1, 0.7, 0.1413], ["C", 0.25, 0.25, 0.1059], ["C", 0.35, 0.95, 0.1059], ["C", 0.45, 0.65, 0.1059], ["C", 0.55, 0.35, 0.1059], ["C", 0.65, 0.05, 0.1059], ["C", 0.75, 0.75, 0.1059], ["C", 0.85, 0.45, 0.1059], ["C", 0.95, 0.15, 0.1059], ["C", 0.05, 0.85, 0.1059], ["C", 0.15, 0.55, 0.1059], ["Si", 0.1011, 0.1986, 0.07], ["Si", 0.2001, 0.9007, 0.0701], ["Si", 0.298, 0.6039, 0.0704], ["Si", 0.3981, 0.3044, 0.0706], ["Si", 0.5031, 0.0024, 0.069], ["Si", 0.6012, 0.7024, 0.0708], ["Si", 0.6991, 0.3999, 0.0716], ["Si", 0.7974, 0.0965, 0.0692], ["Si", 0.9011, 0.7964, 0.0703], ["Si", 0.0028, 0.4966, 0.0708], ["C", 0.1524, 0.049, 0.0334], ["C", 0.4497, 0.1567, 0.0338], ["C", 0.3477, 0.4551, 0.0355], ["C", 0.6503, 0.5498, 0.037], ["C", 0.5546, 0.8523, 0.0325], ["C", 0.8489, 0.9446, 0.0332], ["C", 0.7458, 0.2506, 0.0342], ["C", 0.052, 0.3465, 0.0351], ["C", 0.9542, 0.6447, 0.0365], ["C", 0.2502, 0.7551, 0.0341], ["Si", 0.0006, 0.9985, 0.9997], ["Si", 0.3016, 0.1029, 0.9975], ["Si", 0.198, 0.4066, 0.9979], ["Si", 0.4939, 0.5224, 0.0035], ["Si", 0.3983, 0.8098, 0.9987], ["Si", 0.7133, 0.864, 0.9953], ["Si", 0.5885, 0.231, 0.9998], ["Si", 0.9037, 0.2939, 0.001], ["Si", 0.8078, 0.5817, 0.0026], ["Si", 0.1028, 0.6895, 0.9992], ["O", 0.3876, 0.6585, 0.6309], ["N", 0.5623, 0.2811, 0.7671], ["Sc", 0.7846, 0.4782, 0.6057], ["Sc", 0.4068, 0.795, 0.7676], ["O", 0.0157, 0.077, 0.5531], ["Sc", 0.2408, 0.6912, 0.6884], ["O", 0.742, 0.0956, 0.8104], ["Sc", 0.5878, 0.2214, 0.5904], ["O", 0.8448, 0.8306, 0.79], ["O", 0.0791, 0.8467, 0.7073], ["O", 0.1157, 0.9469, 0.7885], ["Sc", 0.1642, 0.5551, 0.6012], ["O", 0.429, 0.1886, 0.5475], ["O", 0.807, 0.2412, 0.5386], ["O", 0.139, 0.343, 0.5981], ["N", 0.9051, 0.0862, 0.7419], ["O", 0.1579, 0.0496, 0.4472], ["N", 0.3012, 0.4546, 0.4521], ["O", 0.5226, 0.9729, 0.7632], ["Sc", 0.8752, 0.8003, 0.9198], ["O", 0.29, 0.1321, 0.7098], ["N", 0.7666, 0.7152, 0.9717], ["O", 0.2378, 0.6747, 0.7595], ["O", 0.5661, 0.4723, 0.8635], ["O", 0.5467, 0.9081, 0.8562], ["Sc", 0.2852, 0.7343, 0.5157], ["O", 0.8489, 0.4369, 0.9758], ["Sc", 0.0061, 0.2988, 0.5476], ["Sc", 0.3589, 0.3634, 0.5106], ["Sc", 0.5601, 0.7167, 0.6722], ["O", 0.0951, 0.6934, 0.544], ["O", 0.7505, 0.2874, 0.6333], ["N", 0.7533, 0.5858, 0.477], ["Sc", 0.1084, 0.048, 0.728], ["O", 0.5312, 0.4453, 0.4778], ["O", 0.8554, 0.8422, 0.5465], ["O", 0.3238, 0.5446, 0.5498], ["Sc", 0.9315, 0.0026, 0.8154], ["Sc", 0.5542, 0.321, 0.9067], ["O", 0.2002, 0.4858, 0.6707], ["O", 0.8116, 0.3728, 0.7134], ["O", 0.4727, 0.1645, 0.8753], ["Sc", 0.905, 0.6639, 0.5148], ["O", 0.7452, 0.7784, 0.7041], ["Sc", 0.0039, 0.4354, 0.6872], ["Sc", 0.7808, 0.4811, 0.8636], ["O", 0.6663, 0.947, 0.4771], ["N", 0.8109, 0.6803, 0.8734], ["Sc", 0.5493, 0.4645, 0.799], ["Sc", 0.8197, 0.0494, 0.5171], ["Sc", 0.4612, 0.0275, 0.6949], ["Sc", 0.5409, 0.1063, 0.8138], ["Sc", 0.9311, 0.7623, 0.6679], ["O", 0.681, 0.661, 0.6156], ["Sc", 0.3514, 0.8726, 0.609], ["Sc", 0.2316, 0.1183, 0.5587], ["Sc", 0.5011, 0.6007, 0.5795], ["O", 0.7566, 0.2954, 0.8934], ["Sc", 0.4906, 0.9895, 0.512], ["N", 0.3646, 0.9588, 0.967], ["Sc", 0.0539, 0.756, 0.7658], ["O", 0.6497, 0.0379, 0.5581], ["O", 0.5682, 0.6748, 0.7837], ["N", 0.4475, 0.143, 0.4555], ["O", 0.8766, 0.9335, 0.633], ["O", 0.9466, 0.5614, 0.6383], ["O", 0.0288, 0.3525, 0.4469], ["N", 0.944, 0.1454, 0.9711], ["N", 0.1492, 0.5495, 0.9709], ["O", 0.2563, 0.2545, 0.974], ["O", 0.5395, 0.3848, 0.974], ["Sc", 0.2479, 0.2489, 0.6539], ["O", 0.591, 0.5309, 0.7011], ["O", 0.2253, 0.7471, 0.447], ["O", 0.0457, 0.2253, 0.6781], ["O", 0.1392, 0.7634, 0.6283], ["O", 0.709, 0.9393, 0.9445], ["O", 0.9735, 0.6619, 0.4477], ["O", 0.4665, 0.2576, 0.6472], ["O", 0.5413, 0.9215, 0.6372], ["O", 0.4513, 0.6613, 0.9751], ["O", 0.4389, 0.8217, 0.473], ["Sc", 0.735, 0.9576, 0.7432], ["O", 0.9083, 0.9838, 0.8808], ["Sc", 0.856, 0.1374, 0.6704], ["Sc", 0.8139, 0.1181, 0.9202], ["N", 0.4004, 0.8187, 0.7034], ["O", 0.6048, 0.1596, 0.9519], ["O", 0.6642, 0.1027, 0.6973], ["O", 0.1788, 0.2722, 0.5157], ["Sc", 0.5059, 0.996, 0.9146], ["Sc", 0.5992, 0.3235, 0.6943], ["Sc", 0.776, 0.2677, 0.7703], ["O", 0.2616, 0.0625, 0.6222], ["O", 0.9637, 0.6105, 0.7245], ["O", 0.0415, 0.8455, 0.9721], ["N", 0.7478, 0.2493, 0.4527], ["Sc", 0.7604, 0.5787, 0.7398], ["O", 0.891, 0.961, 0.4504], ["Sc", 0.6914, 0.8681, 0.5928], ["O", 0.5061, 0.7918, 0.5581], ["Sc", 0.7142, 0.4018, 0.5049], ["Sc", 0.685, 0.7729, 0.8326], ["Sc", 0.0446, 0.8807, 0.5768], ["N", 0.7644, 0.4658, 0.7982], ["N", 0.269, 0.9164, 0.5469], ["O", 0.8942, 0.4876, 0.5504], ["O", 0.6075, 0.4228, 0.5676]]}, "structure_after_r2scan": {"lattice_angstrom": [[8.708, 4.354, 0.0], [-4.354, 8.708, 0.0], [0.0, 0.0, 30.824]], "sites_fractional": [["Si", 0.0212, 0.0069, 0.4191], ["Si", 0.3067, 0.1031, 0.4242], ["Si", 0.1777, 0.3964, 0.4217], ["Si", 0.4642, 0.4783, 0.4302], ["Si", 0.3807, 0.7946, 0.4253], ["Si", 0.7311, 0.9202, 0.4289], ["Si", 0.5965, 0.1989, 0.4262], ["Si", 0.8894, 0.2981, 0.4215], ["Si", 0.816, 0.6047, 0.4277], ["Si", 0.1002, 0.7003, 0.4157], ["C", 0.2457, 0.2484, 0.3883], ["C", 0.3528, 0.9479, 0.3896], ["C", 0.4488, 0.6454, 0.3937], ["C", 0.5419, 0.3492, 0.3905], ["C", 0.6543, 0.0492, 0.3905], ["C", 0.7535, 0.7562, 0.3941], ["C", 0.8459, 0.4551, 0.3888], ["C", 0.9519, 0.1514, 0.3869], ["C", 0.054, 0.8536, 0.3851], ["C", 0.1437, 0.5473, 0.385], ["Si", 0.1005, 0.2004, 0.3521], ["Si", 0.2051, 0.9017, 0.3516], ["Si", 0.3004, 0.5974, 0.3532], ["Si", 0.3973, 0.2995, 0.3536], ["Si", 0.5041, 0.998, 0.3543], ["Si", 0.6002, 0.7003, 0.3565], ["Si", 0.6939, 0.4019, 0.3547], ["Si", 0.8, 0.1002, 0.353], ["Si", 0.8989, 0.8017, 0.3529], ["Si", 0.9941, 0.4991, 0.3517], ["C", 0.15, 0.05, 0.3178], ["C", 0.45, 0.15, 0.3178], ["C", 0.35, 0.45, 0.3178], ["C", 0.65, 0.55, 0.3178], ["C", 0.55, 0.85, 0.3178], ["C", 0.85, 0.95, 0.3178], ["C", 0.75, 0.25, 0.3178], ["C", 0.05, 0.35, 0.3178], ["C", 0.95, 0.65, 0.3178], ["C", 0.25, 0.75, 0.3178], ["Si", 0.0, 0.0, 0.2825], ["Si", 0.3, 0.1, 0.2825], ["Si", 0.2, 0.4, 0.2825], ["Si", 0.5, 0.5, 0.2825], ["Si", 0.4, 0.8, 0.2825], ["Si", 0.7, 0.9, 0.2825], ["Si", 0.6, 0.2, 0.2825], ["Si", 0.9, 0.3, 0.2825], ["Si", 0.8, 0.6, 0.2825], ["Si", 0.1, 0.7, 0.2825], ["C", 0.25, 0.25, 0.2472], ["C", 0.35, 0.95, 0.2472], ["C", 0.45, 0.65, 0.2472], ["C", 0.55, 0.35, 0.2472], ["C", 0.65, 0.05, 0.2472], ["C", 0.75, 0.75, 0.2472], ["C", 0.85, 0.45, 0.2472], ["C", 0.95, 0.15, 0.2472], ["C", 0.05, 0.85, 0.2472], ["C", 0.15, 0.55, 0.2472], ["Si", 0.1, 0.2, 0.2119], ["Si", 0.2, 0.9, 0.2119], ["Si", 0.3, 0.6, 0.2119], ["Si", 0.4, 0.3, 0.2119], ["Si", 0.5, 1.0, 0.2119], ["Si", 0.6, 0.7, 0.2119], ["Si", 0.7, 0.4, 0.2119], ["Si", 0.8, 0.1, 0.2119], ["Si", 0.9, 0.8, 0.2119], ["Si", 1.0, 0.5, 0.2119], ["C", 0.15, 0.05, 0.1766], ["C", 0.45, 0.15, 0.1766], ["C", 0.35, 0.45, 0.1766], ["C", 0.65, 0.55, 0.1766], ["C", 0.55, 0.85, 0.1766], ["C", 0.85, 0.95, 0.1766], ["C", 0.75, 0.25, 0.1766], ["C", 0.05, 0.35, 0.1766], ["C", 0.95, 0.65, 0.1766], ["C", 0.25, 0.75, 0.1766], ["Si", 0.0, 0.0, 0.1413], ["Si", 0.3, 0.1, 0.1413], ["Si", 0.2, 0.4, 0.1413], ["Si", 0.5, 0.5, 0.1413], ["Si", 0.4, 0.8, 0.1413], ["Si", 0.7, 0.9, 0.1413], ["Si", 0.6, 0.2, 0.1413], ["Si", 0.9, 0.3, 0.1413], ["Si", 0.8, 0.6, 0.1413], ["Si", 0.1, 0.7, 0.1413], ["C", 0.25, 0.25, 0.1059], ["C", 0.35, 0.95, 0.1059], ["C", 0.45, 0.65, 0.1059], ["C", 0.55, 0.35, 0.1059], ["C", 0.65, 0.05, 0.1059], ["C", 0.75, 0.75, 0.1059], ["C", 0.85, 0.45, 0.1059], ["C", 0.95, 0.15, 0.1059], ["C", 0.05, 0.85, 0.1059], ["C", 0.15, 0.55, 0.1059], ["Si", 0.1014, 0.1984, 0.07], ["Si", 0.2004, 0.9001, 0.0701], ["Si", 0.2982, 0.603, 0.0703], ["Si", 0.3985, 0.3037, 0.0705], ["Si", 0.5031, 0.0021, 0.069], ["Si", 0.6014, 0.7016, 0.0707], ["Si", 0.699, 0.3993, 0.0716], ["Si", 0.7977, 0.0963, 0.0693], ["Si", 0.9012, 0.7959, 0.0703], ["Si", 0.0029, 0.4966, 0.0708], ["C", 0.1531, 0.0483, 0.0338], ["C", 0.4502, 0.156, 0.0338], ["C", 0.3482, 0.4538, 0.0355], ["C", 0.65, 0.5486, 0.0371], ["C", 0.5548, 0.8519, 0.0327], ["C", 0.8493, 0.9442, 0.0335], ["C", 0.7461, 0.2497, 0.0343], ["C", 0.0523, 0.3463, 0.0353], ["C", 0.9542, 0.6444, 0.0366], ["C", 0.2501, 0.7542, 0.0342], ["Si", 0.0016, 0.9977, 0.0003], ["Si", 0.3021, 0.1023, 0.9978], ["Si", 0.1982, 0.4057, 0.9981], ["Si", 0.4945, 0.5205, 0.0035], ["Si", 0.3987, 0.8083, 0.9991], ["Si", 0.7138, 0.8638, 0.9961], ["Si", 0.5894, 0.2292, 0.0], ["Si", 0.9038, 0.2934, 0.0013], ["Si", 0.8072, 0.5811, 0.0031], ["Si", 0.1032, 0.6887, 0.9994], ["O", 0.399, 0.6386, 0.6303], ["N", 0.5782, 0.265, 0.7679], ["Sc", 0.7954, 0.462, 0.6055], ["Sc", 0.4175, 0.7798, 0.7686], ["O", 0.0254, 0.0631, 0.5559], ["Sc", 0.25, 0.6727, 0.6903], ["O", 0.7531, 0.0769, 0.8106], ["Sc", 0.596, 0.2075, 0.5917], ["O", 0.8581, 0.8139, 0.7904], ["O", 0.0887, 0.8307, 0.7085], ["O", 0.1285, 0.9298, 0.7894], ["Sc", 0.1849, 0.5382, 0.6016], ["O", 0.4385, 0.1703, 0.5486], ["O", 0.8194, 0.2264, 0.5365], ["O", 0.1498, 0.3265, 0.5988], ["N", 0.9178, 0.0713, 0.7435], ["O", 0.1586, 0.0483, 0.4473], ["N", 0.3045, 0.4524, 0.4532], ["O", 0.5348, 0.9562, 0.7637], ["Sc", 0.8772, 0.796, 0.9213], ["O", 0.3039, 0.115, 0.7115], ["N", 0.7652, 0.7145, 0.9723], ["O", 0.2487, 0.6591, 0.7608], ["O", 0.5776, 0.4656, 0.863], ["O", 0.5545, 0.8992, 0.8576], ["Sc", 0.2902, 0.7164, 0.515], ["O", 0.8491, 0.4365, 0.9764], ["Sc", 0.0171, 0.2849, 0.5469], ["Sc", 0.3699, 0.3404, 0.5075], ["Sc", 0.5726, 0.6964, 0.6726], ["O", 0.1045, 0.6755, 0.5448], ["O", 0.7655, 0.2708, 0.6337], ["N", 0.7597, 0.5774, 0.4778], ["Sc", 0.1203, 0.0302, 0.7289], ["O", 0.5365, 0.4425, 0.4781], ["O", 0.8658, 0.8282, 0.5475], ["O", 0.3343, 0.5288, 0.5501], ["Sc", 0.9439, 0.9848, 0.8167], ["Sc", 0.5616, 0.3164, 0.9069], ["O", 0.2123, 0.4677, 0.6717], ["O", 0.8244, 0.3566, 0.7144], ["O", 0.4834, 0.1586, 0.8747], ["Sc", 0.9143, 0.6505, 0.5151], ["O", 0.7568, 0.761, 0.7047], ["Sc", 0.0146, 0.4174, 0.6868], ["Sc", 0.793, 0.4732, 0.8645], ["O", 0.6702, 0.941, 0.478], ["N", 0.8195, 0.6736, 0.8741], ["Sc", 0.5637, 0.4522, 0.7991], ["Sc", 0.8302, 0.0328, 0.5187], ["Sc", 0.4744, 0.008, 0.6956], ["Sc", 0.5519, 0.0928, 0.8141], ["Sc", 0.9435, 0.7444, 0.6684], ["O", 0.6911, 0.6444, 0.6156], ["Sc", 0.3617, 0.8546, 0.6106], ["Sc", 0.2398, 0.1036, 0.5608], ["Sc", 0.5128, 0.5876, 0.5781], ["O", 0.7641, 0.289, 0.8942], ["Sc", 0.4993, 0.9751, 0.5142], ["N", 0.366, 0.9577, 0.9675], ["Sc", 0.0643, 0.74, 0.7671], ["O", 0.6617, 0.0255, 0.5607], ["O", 0.579, 0.6616, 0.7849], ["N", 0.4477, 0.1458, 0.4564], ["O", 0.8867, 0.917, 0.6348], ["O", 0.9567, 0.5443, 0.6387], ["O", 0.0316, 0.3512, 0.4476], ["N", 0.9447, 0.144, 0.9719], ["N", 0.1488, 0.5486, 0.971], ["O", 0.2555, 0.2532, 0.9743], ["O", 0.5408, 0.383, 0.9738], ["Sc", 0.2615, 0.2316, 0.6558], ["O", 0.6028, 0.5138, 0.7037], ["O", 0.2266, 0.7452, 0.4474], ["O", 0.0586, 0.2064, 0.6792], ["O", 0.1512, 0.7467, 0.6296], ["O", 0.7117, 0.9376, 0.9449], ["O", 0.9741, 0.6621, 0.4477], ["O", 0.4804, 0.2416, 0.6487], ["O", 0.553, 0.9017, 0.6389], ["O", 0.4512, 0.6596, 0.9755], ["O", 0.4415, 0.8153, 0.4737], ["Sc", 0.7482, 0.9421, 0.7441], ["O", 0.9144, 0.9747, 0.8817], ["Sc", 0.8686, 0.1185, 0.6701], ["Sc", 0.8189, 0.1122, 0.9207], ["N", 0.4112, 0.7991, 0.7038], ["O", 0.6067, 0.1567, 0.9522], ["O", 0.678, 0.0849, 0.6978], ["O", 0.1891, 0.2534, 0.5159], ["Sc", 0.5098, 0.9921, 0.9156], ["Sc", 0.6141, 0.3069, 0.6962], ["Sc", 0.7914, 0.2515, 0.7718], ["O", 0.2779, 0.0462, 0.6243], ["O", 0.9794, 0.5931, 0.7246], ["O", 0.0424, 0.8446, 0.9726], ["N", 0.7493, 0.2492, 0.4515], ["Sc", 0.7761, 0.5631, 0.7406], ["O", 0.8927, 0.9601, 0.4508], ["Sc", 0.7022, 0.8539, 0.5942], ["O", 0.5168, 0.7831, 0.5591], ["Sc", 0.7213, 0.3918, 0.5044], ["Sc", 0.6925, 0.7645, 0.8336], ["Sc", 0.0582, 0.8634, 0.577], ["N", 0.7798, 0.4512, 0.7987], ["N", 0.2729, 0.898, 0.5492], ["O", 0.9011, 0.4729, 0.5499], ["O", 0.6178, 0.4063, 0.5683]]}, "definitions": "The barrier for holes is the channel's valence edge less the insulator's, and that for electrons is the insulator's conduction edge less the channel's. By our own rule, the glass's valence edge passes over one filled level for every 20 anions, which in oxides usually puts it 0.2 to 0.7 eV under the highest, and with nitrogen can put it further. Its conduction edge passes over up to as many empty levels that are spread over fewer than ten atoms.", "run_times": ["r²SCAN and HSE06 on the channel's crystal in our DFT code (8 atoms): 9 s on 16 vCPUs (AMD EPYC).", "melt, quench and vibrations of the glass with PET-MAD, 6 runs (111 atoms): 2,150 to 3,052 s each on 4 vCPUs (AMD EPYC).", "r²SCAN relaxation of the glass in our DFT code, 6 runs (111 atoms): 110 to 564 s each on 16 vCPUs (AMD EPYC).", "levels of the glass in our DFT code, once with HSE06 and twice with dielectric-dependent PBE0, 6 runs (111 atoms): 247 to 531 s each on 16 vCPUs (AMD EPYC).", "melt and quench of the insulator on the channel with PET-MAD, 10 runs (238 atoms): 1,151 to 2,953 s each on 16 vCPUs (AMD EPYC).", "r²SCAN relaxation of the stack in our DFT code, 10 runs (238 atoms): 94 to 284 s each on 16 vCPUs (AMD EPYC, Intel Xeon)."]}